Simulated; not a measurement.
{"formula": "Sr3IrCu", "space_group": "Pmmn", "property": "relaxed structure and formation energy", "method": {"name": "r²SCAN", "program": "our DFT code", "known_error": "On alloys and other crystals with few anions or none in our tests, it missed measured formation enthalpies by 0.05 eV per atom and volumes by 1.5% on average. Its competing phases and elements may have used any of our builds. Put on one zero, their energies agreed within 0.13 meV per atom in nine of ten, but about one magnetic run in fifty ended in another state."}, "notes": ["The values with spin–orbit coupling rest on a further run, with no atom moved. All the others leave it out. In our tests on six compounds, our DFT code and VASP differed by 0.01 eV per atom on average in the coupling's effect on the formation energy.", "The hull is built from a list of measured and predicted phases of these elements, in the same method. Most of those were relaxed by a learned potential and then loosely by DFT, which in a few left the potential's cell as it was.", "In our tests the cohesive energies of 22 transition metals missed by 0.4 eV per atom on average, and a compound carries its elements' errors in proportion.", "The states at the Fermi level are averaged over about 0.1 eV.", "A label such as Sr1 counts that element's sites, in the structure's order.", "The formation energy is relative to fcc Sr (ferromagnetic in r²SCAN, unlike the real metal; the moments lower that metal by about 8 meV per Sr atom), fcc Ir and fcc Cu.", "Our list of phases has no other structure of this formula, so none was compared."], "values": {"formation_energy_eV_per_atom": -0.118, "energy_above_hull_meV_per_atom": 72, "cohesive_energy_eV_per_atom": 3.4, "band_gap_eV": 0.0, "states_at_fermi_level_per_eV_per_atom": 0.27, "unenhanced_sommerfeld_coefficient_mJ_per_K2_per_mol_of_atoms": 0.64, "density_g_per_cm3": 5.66, "volume_Å3_per_atom": 30.41, "magnetic_order": "none", "formation_energy_with_spin_orbit_eV_per_atom": -0.1, "band_gap_with_spin_orbit_eV": 0.0, "states_at_fermi_level_with_spin_orbit_per_eV_per_atom": 0.27, "dimensions_of_bonding": 3, "is_polar": false, "nearest_neighbours_Å": {"Ir–Cu": 2.45, "Sr–Ir": 3.1}, "neighbours": {"Sr1": "2 Ir at 3.10 Å, 2 Cu at 3.24 Å and 6 Sr (4 at 3.78 and 2 at 3.83 Å)", "Sr2": "3 Ir (2 at 3.13 and 1 at 3.51 Å), 2 Cu at 3.17 Å and 6 Sr at 3.74 to 3.85 Å", "Ir": "1 Cu at 2.45 Å and 8 Sr (2 at 3.10, 4 at 3.13 and 2 at 3.51 Å)", "Cu": "1 Ir at 2.45 Å and 6 Sr (4 at 3.17 and 2 at 3.24 Å)"}, "lowest_mixture_of_other_formulas": [{"formula": "SrCu", "space_group": "P6_3/mmc", "share_of_atoms": 0.4, "formation_energy_eV_per_atom": -0.076, "structure_is_from": "the Materials Project"}, {"formula": "SrIr", "space_group": "P6_3/mmc", "share_of_atoms": 0.32, "formation_energy_eV_per_atom": -0.361, "structure_is_by_analogy": true}, {"formula": "Sr6Ir", "space_group": "Pnma", "share_of_atoms": 0.28, "formation_energy_eV_per_atom": -0.158, "structure_is_from": "Alexandria"}], "energy_above_that_mixture_meV_per_atom": 72}, "structure": {"origin_choice": 2, "cell": {"a": 4.445, "b": 9.814, "c": 6.97}, "sites": [["Sr", "2a", 0.25, 0.25, 0.2311], ["Sr", "4e", 0.25, 0.0593, 0.7099], ["Ir", "2b", 0.25, 0.75, 0.4583], ["Cu", "2b", 0.25, 0.75, 0.107]], "relaxed_in": "r²SCAN", "before_relaxation": {"source": "a calculated one from the Alexandria database", "space_group": "Pmmn", "origin_choice": 2, "cell": {"a": 4.462, "b": 9.876, "c": 7.04}, "sites": [["Sr", "2a", 0.25, 0.25, 0.2299], ["Sr", "4e", 0.25, 0.0593, 0.7082], ["Ir", "2b", 0.25, 0.75, 0.4619], ["Cu", "2b", 0.25, 0.75, 0.1073]]}}, "notes_on_the_results": {"notes": ["DFT reaches this structure both by itself and after a learned potential has taken the relaxation's first steps. No distortion of lower symmetry was looked for, except any that an order of spins or orbitals brings, so the crystal may be unstable against one.", "No lower state came from starting with parallel spins.", "It has no gap, as the valence and conduction bands overlap, by at least 0.68 eV.", "With spin–orbit coupling it has no gap, as the valence and conduction bands overlap by at least 0.53 eV. Without it there is none, as they overlap by at least 0.68 eV. The two overlaps come from different k-points, so a change in them needn't all be the coupling's."]}, "run_times": {"relaxation_and_ground_state": ["The learned potential PET-MAD, first guess at the structure, which DFT may not use (10 atoms): 13 s on 4 vCPUs (AMD EPYC).", "Our DFT code, r²SCAN single point, 6 runs (10 atoms): from 11 s (120 k-points, light settings) to 38 s (288 k-points) on 4 vCPUs (AMD EPYC), summing to 2.2 min.", "Our DFT code, r²SCAN relaxation, 2 runs (10 atoms): 15 s (288 k-points, 4 steps) and 16 s (120 k-points, 6 steps) on 16 vCPUs (AMD EPYC).", "Our DFT code, r²SCAN relaxation (10 atoms, 48 k-points, 3 steps): 14 s on 4 vCPUs (AMD EPYC).", "Our DFT code, r²SCAN single point with band energies, 2 runs (10 atoms, 144 k-points): 13 s (bands at 156 k-points) and 19 s (bands at 453 k-points) on 16 vCPUs (AMD EPYC).", "Our DFT code, r²SCAN single point with band energies, 2 runs (10 atoms, 144 k-points): 25 s (bands at 39 k-points) and 33 s (bands at 37 k-points) on 4 vCPUs (AMD EPYC).", "Our DFT code, r²SCAN single point with density of states (10 atoms, 72 k-points, 576-point k-mesh for the density of states): 14 s on 16 vCPUs (AMD EPYC).", "Our DFT code, r²SCAN+SOC single point with density of states (10 atoms, 72 k-points, 576-point k-mesh for the density of states): 35 s on 16 vCPUs (AMD EPYC).", "Our DFT code, r²SCAN+SOC single point with band energies (10 atoms, 72 k-points, bands at 16 k-points): 21 s on 16 vCPUs (AMD EPYC).", "Together these used 50 vCPU-minutes."]}}